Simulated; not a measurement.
{"material": "amorphous SiO₂/largely crystalline HfO₂ with an oxide layer of 75% Al and 25% Ac", "family": "dipole layers between amorphous silica and largely crystalline hafnia", "design": {"dopant": "Ac", "codopant": "Al", "share": 75}, "added_cations_1e14_per_cm2": {"Ac": 1.81, "Al": 5.44}, "method": "Learned potentials made this structure. NEP89 quenched the two films, and PET-MAD relaxed them, and then, with every mass set to 25 u, melted the middle of the stack at 5000 K, held it at 3200 K for 4.5 ps, cooled it to 1400 K in 9 ps and then to 100 K, and relaxed it. r²SCAN at 500 eV (PAW, Γ point, dipole correction) then relaxed it for up to 12 steps, towards 0.12 eV/Å. Atoms tagged 0 stayed where the potentials put them, and those tagged 2 moved as one body. The undoped stacks' and crystalline oxides' values were calculated beforehand in the DFT code, with the same PAW files. A threshold shift is the vacuum step of a blank, which is the same stack with a layer of HfO₂, less this stack's.", "check_against_measurements": "This method missed its check: for six elements, differences between mean shifts were 0.32 V off, where 0.25 was allowed and predicting no change gives 0.44. That supports a large change's direction, and not its size. The other quantities are unchecked. No measured shift was compared for Ac. Measured with Al alone, in other stacks: +40 mV for each 10¹⁴/cm² (Suarez-Segovia et al., IEEE Electron Device Letters), and +0.12 V for 0.56 nm of its oxide (Zheng et al., IEEE Transactions on Electron Devices, 2022).", "limits": "There is no silicon channel, gate metal or fixed charge, and the layer was put at the interface by hand. The potentials have no explicit long-range electrostatics. PET-MAD's energies favour large dipoles more than r²SCAN's do, so it probably exaggerates differences between layers. The slab's free faces can set its gap. The melt's height is fixed by an assumed volume for each oxide, which the added thickness mostly repeats.", "note": "This is one small glass. Its step scatters from glass to glass by 0.6 to 1.2 V, depending on the layer, so only the mean of many is a prediction. A state's shares are as the DFT code divides it among the atoms, and another division would give other shares.", "zero_of_the_shifts": "The blank only adds HfO₂ to HfO₂, which should shift nothing, yet its vacuum step lies 0.26 ± 0.05 V from that of the stack with no layer, for an unknown cause. So the zero of these shifts is unsure by about that much, and those from the blank were mostly more negative than the measured ones. This layer's mean shift is negative from the blank and positive from the stack with no layer, so the calculation doesn't show which way it moves a threshold.", "threshold_shift_of_all_cells_V": {"mean": -0.082, "standard_error": 0.082, "cells": 128, "mean_from_the_stack_with_no_layer": 0.183}, "r2SCAN": {"vacuum_step_hafnia_less_silica_eV": -2.527, "slab_gap_eV": 2.849, "highest_filled_state_shares": {"O": 0.83, "Si": 0.01, "Hf": 0.0, "Al": 0.0, "Ac": 0.15}, "lowest_empty_state_shares": {"O": 0.4, "Si": 0.0, "Hf": 0.6, "Al": 0.0, "Ac": 0.0}, "threshold_shift_V": 1.145, "largest_force_left_eV_per_angstrom": 0.102, "dopants": {"Ac": {"effective_coordination_number": 3.93, "oxygen_bond_angstrom": 2.424, "share_of_its_oxygens_on_Si": 0.6, "share_of_its_oxygens_on_Hf": 0.5}, "Al": {"effective_coordination_number": 3.94, "oxygen_bond_angstrom": 1.785, "share_of_its_oxygens_on_Si": 0.35, "share_of_its_oxygens_on_Hf": 0.6}}, "Si_O_Si_bridges": 42, "oxygens_on_one_Si": 12, "O_O_bonds": 0}, "structure_from_the_learned_potentials": {"cell_angstrom": [10.5, 10.5, 29.0], "elements": "O O O O O O O O Si O Si O O O Si O Si O O Si O Si O O Si Si Si O O O Si O O O Si O Si O O O Si O O O O O O O O Si Si Si Si O Si O O O O Si O O Si O Si O Si O O O Si Si Hf O O Hf Hf O O O O Hf O O O O O Hf O Hf O O O O Hf O O Hf O Hf O Hf O O O O O O Hf O O O O Hf Hf Hf O Hf O O Hf O O O Hf O Hf O O O Hf Hf O O Hf O Hf O O O Hf O Hf O O Al O Al O O Al Al O O O O O O Al Al Ac O Ac O", "tags": "00101010110110110010100000011110010101010110100010100010111100111010101121212222121221211112112121121212221122221211212211212212212211211112121111111111111111111111", "positions_angstrom": [[5.346, 7.885, 5.576], [6.791, 5.822, 5.977], [8.983, 9.853, 9.978], [0.037, 2.566, 6.792], [8.745, 9.238, 14.737], [3.437, 4.273, 8.211], [10.088, 4.949, 9.42], [1.665, 0.792, 5.824], [4.079, 8.148, 11.661], [6.601, 0.423, 10.456], [1.586, 2.216, 6.586], [7.666, 4.742, 10.343], [10.443, 7.832, 11.038], [2.336, 8.826, 7.323], [7.466, 10.041, 9.38], [1.586, 3.352, 9.947], [7.77, 0.373, 6.425], [4.191, 5.452, 5.953], [7.526, 4.773, 12.942], [1.474, 7.513, 7.799], [5.179, 1.733, 12.328], [8.383, 5.905, 6.246], [7.542, 0.557, 8.02], [5.347, 9.317, 7.773], [9.937, 8.491, 6.036], [5.214, 8.133, 8.887], [2.143, 9.734, 5.961], [2.198, 5.024, 14.618], [2.496, 7.711, 11.882], [4.25, 9.48, 12.496], [9.586, 9.176, 11.353], [5.153, 6.782, 7.972], [8.458, 3.424, 8.112], [7.667, 2.441, 11.734], [2.932, 2.97, 9.026], [2.939, 3.199, 12.548], [5.375, 6.476, 6.375], [8.249, 8.606, 12.15], [8.534, 5.994, 7.871], [4.143, 8.343, 10.022], [9.028, 3.075, 6.614], [8.668, 2.983, 15.234], [9.837, 3.817, 11.677], [8.937, 9.77, 6.126], [1.264, 5.55, 11.338], [9.098, 7.178, 5.5], [3.725, 9.862, 5.52], [1.899, 6.135, 7.019], [7.148, 0.309, 13.122], [8.52, 4.809, 8.982], [7.699, 9.292, 13.487], [2.922, 4.879, 6.78], [5.168, 9.394, 6.144], [10.449, 7.977, 7.491], [4.81, 4.322, 15.363], [0.84, 8.941, 5.257], [6.771, 8.535, 9.424], [1.169, 2.556, 14.334], [1.658, 2.46, 18.144], [2.446, 3.497, 14.085], [6.382, 10.398, 5.711], [2.355, 1.893, 7.973], [1.369, 7.104, 10.899], [3.971, 2.431, 10.124], [6.66, 1.201, 11.84], [8.192, 1.866, 5.917], [4.271, 2.946, 11.645], [2.261, 3.598, 5.988], [1.765, 7.215, 9.338], [8.988, 4.465, 5.762], [0.493, 4.345, 10.6], [8.212, 3.938, 11.669], [3.95, 2.434, 23.318], [9.26, 0.464, 19.401], [2.661, 4.187, 23.688], [7.54, 7.856, 15.919], [1.285, 4.186, 22.218], [0.162, 9.436, 21.921], [7.942, 5.929, 21.727], [7.937, 9.431, 21.726], [4.482, 4.895, 16.819], [3.947, 9.434, 23.318], [4.012, 7.664, 19.136], [5.416, 5.935, 21.92], [5.101, 7.684, 23.739], [6.83, 4.096, 20.083], [2.688, 9.434, 21.735], [5.586, 4.215, 18.371], [1.525, 7.593, 20.023], [0.257, 4.19, 18.468], [7.059, 2.668, 17.948], [7.906, 7.683, 23.679], [6.786, 0.943, 20.042], [5.178, 7.02, 11.965], [1.284, 7.687, 22.219], [9.344, 7.699, 19.843], [2.656, 0.684, 23.689], [2.636, 9.365, 19.609], [1.188, 9.426, 18.147], [3.952, 5.934, 23.316], [8.83, 8.564, 17.516], [6.536, 4.186, 22.213], [3.981, 0.277, 19.23], [10.347, 7.687, 23.743], [5.103, 4.185, 23.74], [2.658, 7.687, 23.691], [4.511, 2.436, 18.234], [1.605, 4.204, 20.064], [9.195, 9.434, 23.31], [2.692, 5.938, 21.734], [0.165, 2.437, 21.922], [5.411, 9.436, 21.923], [9.347, 4.196, 20.003], [9.197, 2.435, 23.311], [5.738, 0.788, 18.319], [0.355, 0.864, 18.166], [5.098, 0.686, 23.742], [2.992, 2.409, 19.581], [7.905, 0.687, 23.675], [10.345, 0.685, 23.739], [0.06, 7.61, 18.02], [6.389, 0.811, 16.339], [7.908, 4.188, 23.688], [6.766, 7.619, 20.115], [6.528, 0.686, 22.21], [7.939, 2.443, 21.727], [8.12, 9.268, 19.582], [0.168, 5.937, 21.926], [10.35, 4.184, 23.741], [1.595, 0.706, 20.057], [1.282, 0.686, 22.217], [9.197, 5.933, 23.313], [6.388, 9.41, 18.534], [6.609, 5.99, 18.318], [6.531, 7.686, 22.209], [6.338, 3.607, 15.496], [2.823, 6.0, 19.6], [10.416, 10.097, 12.353], [4.089, 4.428, 19.676], [2.69, 2.432, 21.736], [8.168, 5.941, 19.664], [5.413, 2.436, 21.922], [8.264, 2.482, 19.663], [8.036, 6.044, 15.422], [2.739, 10.096, 15.366], [7.746, 4.524, 14.724], [0.338, 4.191, 16.372], [7.312, 2.279, 16.2], [9.559, 5.831, 18.131], [10.487, 0.977, 16.204], [5.665, 5.528, 12.595], [5.734, 7.678, 18.482], [6.474, 8.547, 14.243], [9.62, 2.552, 18.117], [5.172, 4.241, 11.581], [0.607, 7.265, 16.049], [5.792, 7.855, 16.724], [1.721, 5.811, 17.887], [1.311, 5.637, 16.004], [10.436, 2.654, 15.564], [4.709, 10.493, 14.492], [3.828, 3.072, 14.937], [0.731, 9.577, 14.55], [5.142, 5.384, 14.232]]}, "structure_after_r2SCAN": {"cell_angstrom": [10.5, 10.5, 29.0], "elements": "O O O O O O O O Si O Si O O O Si O Si O O Si O Si O O Si Si Si O O O Si O O O Si O Si O O O Si O O O O O O O O Si Si Si Si O Si O O O O Si O O Si O Si O Si O O O Si Si Hf O O Hf Hf O O O O Hf O O O O O Hf O Hf O O O O Hf O O Hf O Hf O Hf O O O O O O Hf O O O O Hf Hf Hf O Hf O O Hf O O O Hf O Hf O O O Hf Hf O O Hf O Hf O O O Hf O Hf O O Al O Al O O Al Al O O O O O O Al Al Ac O Ac O", "tags": "00101010110110110010100000011110010101010110100010100010111100111010101121212222121221211112112121121212221122221211212211212212212211211112121111111111111111111111", "positions_angstrom": [[5.346, 7.885, 5.576], [6.791, 5.822, 5.977], [8.998, 9.802, 9.908], [0.037, 2.566, 6.792], [8.826, 9.164, 14.68], [3.437, 4.273, 8.211], [10.093, 4.936, 9.419], [1.665, 0.792, 5.824], [4.04, 8.153, 11.658], [6.642, 0.406, 10.464], [1.586, 2.216, 6.586], [7.681, 4.737, 10.349], [10.384, 7.754, 11.046], [2.336, 8.826, 7.323], [7.472, 10.025, 9.36], [1.597, 3.341, 9.956], [7.77, 0.373, 6.425], [4.191, 5.452, 5.953], [7.545, 4.741, 12.936], [1.474, 7.513, 7.799], [5.242, 1.749, 12.306], [8.383, 5.905, 6.246], [7.542, 0.557, 8.02], [5.347, 9.317, 7.773], [9.937, 8.491, 6.036], [5.214, 8.133, 8.887], [2.143, 9.734, 5.961], [2.271, 4.958, 14.568], [2.439, 7.755, 11.88], [4.219, 9.501, 12.462], [9.564, 9.14, 11.297], [5.153, 6.782, 7.972], [8.458, 3.424, 8.112], [7.74, 2.418, 11.718], [2.932, 2.97, 9.026], [3.005, 3.198, 12.492], [5.375, 6.476, 6.375], [8.208, 8.618, 12.096], [8.534, 5.994, 7.871], [4.138, 8.313, 10.022], [9.028, 3.075, 6.614], [8.738, 2.91, 15.182], [9.865, 3.838, 11.695], [8.937, 9.77, 6.126], [1.298, 5.54, 11.329], [9.098, 7.178, 5.5], [3.725, 9.862, 5.52], [1.899, 6.135, 7.019], [7.199, 0.321, 13.139], [8.52, 4.809, 8.982], [7.738, 9.29, 13.47], [2.922, 4.879, 6.78], [5.168, 9.394, 6.144], [10.449, 7.977, 7.491], [4.874, 4.213, 15.344], [0.84, 8.941, 5.257], [6.763, 8.526, 9.426], [1.233, 2.496, 14.236], [1.792, 2.293, 18.072], [2.512, 3.438, 14.024], [6.382, 10.398, 5.711], [2.355, 1.893, 7.973], [1.34, 7.096, 10.888], [4.006, 2.429, 10.09], [6.715, 1.194, 11.839], [8.192, 1.866, 5.917], [4.336, 2.945, 11.598], [2.261, 3.598, 5.988], [1.753, 7.23, 9.342], [8.988, 4.465, 5.762], [0.508, 4.34, 10.595], [8.24, 3.93, 11.661], [4.1, 2.271, 23.265], [9.387, 0.302, 19.313], [2.811, 4.024, 23.635], [7.595, 7.788, 15.845], [1.434, 4.023, 22.165], [0.312, 9.274, 21.868], [8.092, 5.766, 21.674], [8.086, 9.268, 21.674], [4.551, 4.744, 16.82], [4.097, 9.271, 23.265], [4.128, 7.507, 19.093], [5.565, 5.772, 21.867], [5.251, 7.521, 23.686], [6.959, 3.935, 20.04], [2.838, 9.272, 21.682], [5.701, 4.06, 18.329], [1.661, 7.429, 19.996], [0.379, 4.039, 18.418], [7.193, 2.532, 17.896], [8.056, 7.52, 23.626], [6.916, 0.795, 19.995], [5.101, 7.006, 12.024], [1.434, 7.524, 22.166], [9.463, 7.546, 19.801], [2.806, 0.522, 23.636], [2.74, 9.206, 19.542], [1.274, 9.26, 18.112], [4.102, 5.771, 23.263], [8.901, 8.416, 17.482], [6.686, 4.023, 22.16], [4.09, 0.101, 19.147], [10.497, 7.524, 23.69], [5.253, 4.022, 23.687], [2.808, 7.524, 23.638], [4.643, 2.278, 18.229], [1.733, 4.036, 20.011], [9.345, 9.271, 23.257], [2.842, 5.775, 21.681], [0.315, 2.274, 21.869], [5.561, 9.274, 21.87], [9.476, 4.039, 19.959], [9.347, 2.272, 23.258], [5.861, 0.628, 18.271], [0.478, 0.71, 18.039], [5.248, 0.523, 23.689], [3.098, 2.24, 19.52], [8.055, 0.524, 23.622], [10.495, 0.522, 23.686], [0.147, 7.471, 17.945], [6.513, 0.679, 16.306], [8.058, 4.025, 23.635], [6.894, 7.456, 20.072], [6.678, 0.523, 22.157], [8.089, 2.28, 21.674], [8.249, 9.116, 19.512], [0.318, 5.774, 21.874], [10.5, 4.021, 23.688], [1.723, 0.552, 20.01], [1.432, 0.523, 22.164], [9.347, 5.77, 23.26], [6.491, 9.253, 18.518], [6.717, 5.833, 18.288], [6.681, 7.523, 22.156], [6.405, 3.497, 15.476], [2.949, 5.847, 19.532], [10.404, 10.076, 12.267], [4.22, 4.291, 19.64], [2.84, 2.269, 21.683], [8.292, 5.781, 19.609], [5.562, 2.274, 21.869], [8.397, 2.32, 19.602], [8.109, 5.967, 15.393], [2.757, 10.039, 15.419], [7.79, 4.452, 14.699], [0.441, 4.045, 16.326], [7.406, 2.162, 16.14], [9.677, 5.675, 18.094], [10.547, 0.876, 16.116], [5.674, 5.52, 12.594], [5.846, 7.524, 18.442], [6.513, 8.539, 14.223], [9.76, 2.402, 18.086], [5.22, 4.253, 11.539], [0.67, 7.119, 16.012], [5.879, 7.708, 16.698], [1.826, 5.662, 17.834], [1.392, 5.507, 15.967], [10.508, 2.542, 15.462], [4.714, 10.5, 14.472], [3.882, 2.981, 14.891], [0.848, 9.398, 14.388], [5.202, 5.297, 14.238]]}, "run_times": ["melt and quench of 2 cells with the learned potential PET-MAD, 64 runs (164 atoms): 2,962 to 7,570 s each on 4 vCPUs (AMD EPYC).", "r²SCAN relaxation, 128 runs (164 atoms): 256 to 1,338 s each on 16 vCPUs (AMD EPYC, Intel Xeon).", "HSE06 single point, 4 runs (164 atoms): 573 to 1,251 s each on 16 vCPUs (AMD EPYC, Intel Xeon)."]}